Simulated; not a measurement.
{"formula": "TlCl", "space_group": "Pm-3m", "property": "the gap in a hybrid made for molecules, with unscreened exchange at long range", "method": {"name": "a long-range corrected hybrid, starting from the crystal as relaxed in r²SCAN+rVV10", "program": "dft", "settings": {"hybrid": "CAM-B3LYP"}, "run_in": "CAM-B3LYP", "as_run": ["The DFT code calculated the crystal as relaxed in r²SCAN+rVV10, with no atom moved, in CAM-B3LYP, which has 19% exact exchange at short range and 65% at long range, with parameters fitted to molecules."], "in_general": "CAM-B3LYP (Yanai et al., 2004) and LC-ωPBE (Vydrov and Scuseria, 2006) lack a crystal's screening. Spin–orbit coupling and zero-point motion are left out. Allowing for those, in our tests CAM-B3LYP's gaps were 1 to 3 eV too wide in semiconductors and main-group oxides, and LC-ωPBE's 4 to 5, reaching 5 and 7 with partly filled d shells. CAM-B3LYP was within about 1 eV in alkali halides and alkaline-earth fluorides. The DFT code gives the levels and the moments. Our own scripts find the band edges, taking levels between the k-mesh's points from a like hybrid of shorter range.", "caveats": ["Spin–orbit coupling, which is left out, may narrow this gap. In our tests on 202 insulators with thallium, pooled over methods from PBE and r²SCAN to hybrids and G₀W₀, it took 0.15 eV off the gap in the median, and up to 1.0."]}, "notes": ["The DFT code calculated the crystal as relaxed in r²SCAN+rVV10, with no atom moved, in CAM-B3LYP, which has 19% exact exchange at short range and 65% at long range, with parameters fitted to molecules."], "structure": {"cell": {"a": 3.794}, "sites": [["Tl", "1a", 0, 0, 0], ["Cl", "1b", 0.5, 0.5, 0.5]], "relaxed_in": "r²SCAN+rVV10", "starting_structure": "a measured one from the Crystallography Open Database"}, "values": {"band_gap_by_CAM-B3LYP_in_eV": 5.36}, "notes_on_the_results": {"notes": ["Band gap (CAM-B3LYP): 5.36 eV, direct, at X. Spin–orbit coupling, which is left out, may narrow this gap. In our tests on 202 insulators with thallium, pooled over methods from PBE and r²SCAN to hybrids and G₀W₀, it took 0.15 eV off the gap in the median, and up to 1.0. r²SCAN+rVV10's own gap is 2.36 eV, and direct."]}, "run_times": {"this_calculation": ["CAM-B3LYP single point (2 atoms, 256 k-points): 4 s on 16 vCPUs (Intel Xeon).", "The DFT code, double-range-separated hybrid single point with band energies (2 atoms, 256 k-points, bands at 1 k-point): 7 s on 16 vCPUs (Intel Xeon).", "Together these used 2.9 vCPU-minutes."]}}